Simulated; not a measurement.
{"formula": "C16H48Si8", "space_group": "P-1", "property": "Bader charges", "method": {"name": "r²SCAN+rVV10, with Bader's analysis of the density", "program": "our DFT code", "known_error": "In our tests on over 100 crystals, our DFT code's and VASP's mean charges of an element differed by 0.01 e in the median, and by about 0.3 e at most, in perchlorates, where our DFT code's match a calculation with all the electrons."}, "notes": ["Sites are numbered by element in the order of the structure's list, and are given only where an element's atoms differ by 0.05 e or more.", "A Bader charge is not an oxidation state: in a salt it's usually smaller, and in an alloy it also counts how the atoms share the space.", "Our own script averages the atoms' charges, and gives any maximum of the density on a bond between two like atoms of a non-metal or metalloid to those atoms.", "The remaining notes are on the crystal's structure and ground state.", "In a crystal of molecules, the gap in r²SCAN+rVV10 was typically 35 to 45% narrower than by G₀W₀ in our tests."], "caution": "The crystal's structure or ground state is in some doubt; see the notes after the results.", "values": {"mean_charges_e": {"Si": 1.44, "C": -0.77, "H": 0.02}, "charges_of_unlike_sites_e": {"Si1": 1.49, "Si2": -0.2, "Si3": 2.23, "Si4": 2.24}, "mean_basin_volumes_Å3": {"Si": 13.6, "C": 14.5, "H": 7.3}}, "structure": {"cell": {"a": 9.045, "b": 9.031, "c": 9.686, "alpha": 77.37, "beta": 84.72, "gamma": 65.63}, "sites": [["Si", "2i", -0.0038, 0.1565, 0.0662], ["Si", "2i", 0.0476, 0.8748, 0.1619], ["Si", "2i", 0.1454, 0.1707, 0.6748], ["Si", "2i", 0.3128, 0.7001, 0.2421], ["C", "2i", 0.1061, 0.1609, 0.4906], ["C", "2i", 0.1899, 0.6939, 0.8564], ["C", "2i", 0.1298, 0.3856, 0.6723], ["C", "2i", 0.1666, 0.2226, 0.0776], ["C", "2i", 0.3497, 0.4765, 0.2565], ["C", "2i", 0.3558, 0.7263, 0.4197], ["C", "2i", 0.3591, 0.0161, 0.7203], ["C", "2i", 0.4647, 0.7481, 0.1155], ["H", "2i", -0.0088, 0.2592, 0.4489], ["H", "2i", 0.0099, 0.4784, 0.6363], ["H", "2i", 0.104, 0.0421, 0.4858], ["H", "2i", 0.1695, 0.6976, 0.7459], ["H", "2i", 0.2196, 0.567, 0.9148], ["H", "2i", 0.1248, 0.3565, 0.0379], ["H", "2i", 0.1482, 0.4006, 0.7773], ["H", "2i", 0.203, 0.1762, 0.4202], ["H", "2i", 0.2706, 0.4391, 0.3353], ["H", "2i", 0.205, 0.1968, 0.1871], ["H", "2i", 0.28, 0.6919, 0.5039], ["H", "2i", 0.2952, 0.7222, 0.8606], ["H", "2i", 0.2203, 0.4136, 0.6009], ["H", "2i", 0.3299, 0.4514, 0.1559], ["H", "2i", 0.2727, 0.1613, 0.0156], ["H", "2i", 0.3373, 0.854, 0.418], ["H", "2i", 0.3795, 0.8967, 0.6956], ["H", "2i", 0.3893, 0.9945, 0.8316], ["H", "2i", 0.4753, 0.3973, 0.2887], ["H", "2i", 0.4643, 0.7175, 0.0126], ["H", "2i", 0.4134, 0.3237, 0.8401], ["H", "2i", 0.4827, 0.6468, 0.4476], ["H", "2i", 0.4444, 0.0608, 0.6567], ["H", "2i", 0.4419, 0.8793, 0.0986]], "relaxed_in": "r²SCAN+rVV10", "starting_structure": "a measured one from the Crystallography Open Database"}, "ground_state": {"method": "r²SCAN+rVV10", "program": "our DFT code", "energy_above_hull_meV_per_atom": 57, "magnetic_order": "none"}, "notes_on_the_results": {"notes": ["The remaining notes are on the crystal's structure and ground state.", "The crystal's relaxation moved far from the starting structure.", "Its volume ends 6% smaller than in the measured structure from which it began. The calculation leaves out thermal and zero-point expansion."]}, "run_times": {"this_property": ["Our DFT code, r²SCAN+rVV10 single point with Bader charges (72 atoms, 4×4×4 k-mesh): 41 s on 16 vCPUs (AMD EPYC)."]}}